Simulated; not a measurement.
{"formula": "GeVI4", "space_group": "C2/m", "property": "orbital make-up of the electronic states", "method": {"name": "r²SCAN+U+rVV10 (U = 1 eV on V), with Löwdin's projections of the states", "program": "our DFT code", "known_error": "In our tests on eleven compounds of Cr to Ni, VASP's U, which acts on other orbitals than our DFT code's, gave the d states 1 to 9 points more of the valence edge, in one made the lowest empty state another band's, and moved the d states' centre up by up to 0.4 eV and the anion's p down by up to 0.6 in the five where those were compared, while another choice of orbitals often changes a share by 10 to 60% of itself."}, "notes": ["Our DFT code projects the states on free atoms' orbitals, made orthogonal by Löwdin's method, and our own script averages over energy, so counts and shares are approximate.", "A shell's centre is the mean energy of the middle 80% of its filled states, over all its element's atoms, and its marks are the means around their 10% and 90% points. Its count includes its share of the bonds, so a formally empty shell has one too.", "Energies are from the valence-band top, and states are counted down to −17 eV. A shell may have gaps between its marks, so its centre is a mean and needn't be a level. Weight in a distant band can pull a mark far out, and the centre too.", "The U lowers the filled states of the shell that it acts on and raises the empty ones, so these figures depend on its size.", "The shares of the highest filled and the lowest empty state are means over any states that are degenerate with them. Those within 0.3 eV can differ, since a flatter band nearby can outweigh that state.", "The rest of the states lies in shells that aren't named, such as most elements' outer s, or in no orbital, as between the atoms. Most metals' empty p shells aren't projected on, so their neighbours' counts and shares take in part of that weight.", "These states are calculated without spin–orbit coupling, which would split I 5p.", "The remaining notes are on the crystal's structure and ground state.", "In our tests on five chlorides and bromides, the gap in r²SCAN with a U was up to 1.5 eV too narrow.", "r²SCAN+U+rVV10 can choose the wrong magnetic order, or give one to a crystal that really has none."], "structure": {"cell": {"a": 15.409, "b": 4.157, "c": 7.236, "beta": 117.81}, "sites": [["Ge", "2a", 0, 0, 0], ["V", "2d", 0, 0.5, 0.5], ["I", "4i", 0.1209, 0, 0.7764], ["I", "4i", 0.3754, 0, 0.6974]], "relaxed_in": "r²SCAN+U+rVV10 (U = 1 eV on V)", "starting_structure": "a calculated one from the Alexandria database"}, "values": {"filled_shells": {"Ge 4s": {"electrons_per_atom": 2.0, "centre_eV": -6.95, "lower_mark_eV": -10.0, "upper_mark_eV": -0.9}, "Ge 4p": {"electrons_per_atom": 1.9, "centre_eV": null, "lower_mark_eV": null, "upper_mark_eV": -2.2}, "V 3d": {"electrons_per_atom": 3.7, "centre_eV": -1.26, "lower_mark_eV": -3.1, "upper_mark_eV": -0.4}, "I 5p": {"electrons_per_atom": 5.3, "centre_eV": -2.75, "lower_mark_eV": -4.4, "upper_mark_eV": -1.3}}, "shares_within_0.3_eV_of_the_valence_band_top_percent": {"I 5p": 45, "V 3d": 43, "Ge 4s": 10, "Ge 4p": 1, "the rest": 1}, "shares_within_0.3_eV_of_the_conduction_band_bottom_percent": {"V 3d": 45, "Ge 4p": 31, "I 5p": 16, "the rest": 9}, "shares_of_the_highest_filled_state_percent": {"V 3d": 47, "I 5p": 42, "Ge 4s": 9, "the rest": 2}, "shares_of_the_lowest_empty_state_percent": {"Ge 4p": 72, "I 5p": 13, "the rest": 15}, "other_spins_edge_below_the_valence_band_top_eV": 0.39, "other_spins_edge_above_the_conduction_band_bottom_eV": 0.02, "top_and_bottom_have_opposite_spins": false}, "ground_state": {"method": "r²SCAN+U+rVV10", "program": "our DFT code", "energy_above_hull_meV_per_atom": 7, "magnetic_order": "ferromagnetic"}, "notes_on_the_results": {"notes": ["Part of Ge 4p lies far down, among the s bands, which pull its lower mark down to −12.0 eV, and can pull its centre too, which comes out at −4.42 eV, so neither is given as a value."]}, "run_times": {"this_property": ["Our DFT code, r²SCAN+U+rVV10 single point with density of states (6 atoms, 196 k-points, 1,764-point k-mesh for the density of states, spin-polarised): 1.7 min on 16 vCPUs (Intel Xeon)."]}}